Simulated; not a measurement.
{"formula": "Sc5Sb", "space_group": "Cmmm", "property": "a calculation that gave no result", "of": {"calculation": "magnetocrystalline anisotropy", "settings": {"functional": "r2SCAN", "self-consistent": false}}, "method": {"name": "magnetocrystalline anisotropy, for the crystal as relaxed in r²SCAN", "program": "dft"}, "notes": ["The remaining notes are on the crystal's structure and ground state.", "r²SCAN can give a metal moments that are too large, or that the real one lacks, and can choose the wrong order."], "caution": "The crystal's structure or ground state is in some doubt; see the notes after the results.", "structure": {"cell": {"a": 4.443, "b": 14.408, "c": 4.407}, "sites": [["Sc", "2a", 0, 0, 0], ["Sc", "4i", 0, 0.3334, 0], ["Sc", "4j", 0, 0.1637, 0.5], ["Sb", "2c", 0.5, 0, 0.5]], "relaxed_in": "r²SCAN", "starting_structure": "a calculated one from the Alexandria database"}, "ground_state": {"method": "r²SCAN", "program": "dft", "energy_above_hull_meV_per_atom": 94, "magnetic_order": "ferromagnetic", "kind_of_order_is_decided_in_this_method": false}, "notes_on_the_results": {"notes": ["The anisotropy is not settled, since the spins' response to spin–orbit coupling could not be solved.", "The remaining notes are on the crystal's structure and ground state.", "The magnetic order is undecided, since the lowest states are too close to rank with confidence."]}, "run_times": {"this_calculation": ["r²SCAN single point with force-theorem magnetic anisotropy, stopped by an error (6 atoms, 288 k-points, spin-polarised): 35 s on 16 vCPUs (Intel Xeon)."]}}